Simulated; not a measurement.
{"fragment": "SiH2CH3", "formula": "SiCH5", "covered_by": "iPr-dad*, 1 in the cell, or 0.6 a nm²", "abbreviations": {"iPr-dad": "1,4-diisopropyl-1,4-diazabutadiene, C8H16N2"}, "face": "NiSi(111)", "about": "Part of a network of reactions for the thermal atomic layer deposition of NiSi on itself. The slab was cut from the crystal at rev-vdW-DF2's lattice (a = 5.156, b = 3.364, c = 5.600 Å), and is 8.2 Å thick, with its lowest 57% of atoms held and Ni and Si outermost. In rev-vdW-DF2 it had the lowest surface energy, by only 1 to 3%, of 39 endings of 9 low-index faces that aren't polar, each in its smallest cell, at chemical potentials midway between those of the film's equilibria with its two neighbouring solids. In rev-vdW-DF2's tests of this slab with Cl, CO and an adatom, a finer k-mesh than the energies' moved an energy of adsorption by up to 0.01 eV (0.8%), a wider cell (where the site was the same) by 0.009 eV (0.7%), and more held layers by 0.03 eV (2.3%), where the percentages are of those energies' mean size.", "method": "Plane-wave PAW DFT in our DFT code. rev-vdW-DF2 made the structures and vibrations, from starts that learned potentials proposed, and r²SCAN+rVV10, optB88-vdW and RPBE are single points on those structures. optB88-vdW is close kin to rev-vdW-DF2, so their agreement shows little. RPBE has no dispersion, so it binds large fragments too weakly, to the slab and to each other. A star marks what is adsorbed. Energies are electronic, with no zero-point energy unless they say so. PET-MAD ran with D3 dispersion. The slab is Ni56Si64, with its lowest 68 atoms held, in a cell of 1.54 nm² by 25 Å, with a dipole correction. Its k-mesh is 2×2 shifted for structures and 3×3 shifted for energies, which are extrapolated from a Gaussian smearing of 0.2 eV. Each energy had a search for lower electronic states. rev-vdW-DF2's also tested for a magnet, and the other methods have spin only where it found one. In a bond or a structure the slab's atoms are marked (s) and the layer's (l), and z is from the slab's highest atom under the layer alone. Atoms count as bonded within 1.22 times the sum of their covalent radii plus 0.1 Å, and hollows of different stacking aren't told apart. Wavenumbers are with the slab held still, so by the reduced mass the stretch of a bond to one of its atoms is too low, by up to about half where that atom is much the lighter. The layer is held still too, so the stretch of a heavy atom's bond to one of its light atoms can be several times too low. The layer's copies are spectators, and whatever the equation names is added to them. Every structure has that same count, which stay whole on the slab but are arranged anew, and its energy is taken against the layer alone, as its own search arranged it, which needn't be the lowest way. What is added can squeeze the spectators into the rest of a small cell, which can cost more than on a wide face at this coverage. Only a metal atom that is added, bare or in a complex, may bond to spectators, and not if one of its ligands is their like. Any other bond to one counts as another species, and so as another step. Whether such a layer would form, or last at a process's temperature, isn't tested here.", "the_layer_alone_in_rev-vdW-DF2": {"copies_by_their_bonds": {"C to 1 Si; N to 1 Si (×2)": 1}}, "known_errors": ["Against 9 binding energies of H, O and small molecules on Ru, Rh and Ir, derived from measurements, the mean absolute error was 0.33 eV (29% of the mean size) in rev-vdW-DF2, 0.49 (43%) in r²SCAN+rVV10, 0.33 (29%) in optB88-vdW and 0.29 (25%) in RPBE. In rev-vdW-DF2, all of them were too strong. RPBE's error is mostly that of NH₃ and two alkanes, which it binds too weakly or not at all. In rev-vdW-DF2, 7 differences between them of over 0.2 eV (0.61 on average) were 25% off, and 100% had the right sign. So rev-vdW-DF2 missed our pass mark (0.2 eV and 25%, with differences under 50% off and 85% right in sign). Trends between faces are barely tested. No measured case had a halogen, a precursor or a large ligand, or was on Mo or a compound.", "That check is of clean faces. Among spectators only two values were checked, water's binding among O on Ru and CO's barrier to burning among O on Rh (with 0.44 of a layer, against the measured 0.5), and the mean absolute error was 0.18 eV (20% of the mean size) in rev-vdW-DF2, 0.33 (37%) in r²SCAN+rVV10, 0.18 (21%) in optB88-vdW and 0.27 (30%) in RPBE. These are too few for a pass.", "A lower arrangement may exist. A fragment that is no step's reactant has seldom had such a start.", "Of 161 random states and tops on covered faces, a search twice as long from another seed found one lower by over 0.1 eV for 29 (18%), by 1.12 eV at most, and only a higher one for 25. It found one for 1 of the 2 that had none.", "In 14 random cases with no spin in the narrower cells, VASP's r²SCAN+rVV10 gave the saddles' heights over their two ends within 0.008 eV of this program's on average (1.0% of their mean size), and 0.04 eV at worst."], "search": "The learned potential PET-MAD relaxed 64 starts, and then 32 changes to the lowest. Some were set aside, as it bonded to a spectator (1 start). Another learned potential relaxed the lowest again. DFT relaxed 4 of the proposed structures.", "reaction": "CH4(g) + SiH4(g) → SiH2CH3* + 1.5 H2(g)", "its_energy_eV": {"covered": {"rev-vdW-DF2": -0.75, "r²SCAN+rVV10": -0.82, "optB88-vdW": -0.79, "RPBE": -0.08, "range": "0.74 eV, 121% of their mean size (0.07 eV without RPBE)", "signs": "agree"}, "clean": {"rev-vdW-DF2": -0.72, "r²SCAN+rVV10": -0.8, "optB88-vdW": -0.75, "RPBE": -0.15}}, "rise_from_the_clean_face_eV": {"rev-vdW-DF2": -0.02, "r²SCAN+rVV10": -0.02, "optB88-vdW": -0.04, "RPBE": 0.07, "range": "0.11 eV, of values near zero (0.02 eV without RPBE)", "signs": "differ, but only by RPBE's"}, "in_rev-vdW-DF2": {"bonded": "Si to 1 Si", "bonded_on_the_clean_face": "Si to 1 Si", "bonds_to_the_slab_Å": {"Si5–Si(s)": [2.36]}, "own_bonds_Å": {"C1–H2": 1.1, "C1–H3": 1.1, "C1–H4": 1.1, "C1–Si5": 1.89, "Si5–H6": 1.5, "Si5–H7": 1.5}, "bader_charge_e": 0.03, "bader_charges_e": {"C1": -0.71, "H2": 0.02, "H3": 0.01, "H4": 0.01, "Si5": 2.02, "H6": -0.66, "H7": -0.66}, "work_function_eV": {"the_layer_alone": 3.88, "with_it": 3.88}, "wavenumbers_cm-1": "36 66 81 158 162 280 402 584 647 676 833 856 899 1225 1399 1402 2111 2115 2931 3008 3009", "to_the_nearest_spectators_Å": ["H7–H(l) 2.51"], "structure_Å": "C1 0.00 0.00 2.85; H2 -0.56 0.80 2.35; H3 1.07 0.11 2.61; H4 -0.12 0.13 3.94; Si5 -0.65 -1.69 2.32; H6 0.05 -2.76 3.11; H7 -2.11 -1.79 2.66; Si(s) -0.31 -2.15 0.03; H(l) -3.85 -3.25 3.70"}, "notes": ["Some of the clean face's values are from a cell of another width."], "run_times": ["a search for a fragment's layers with the learned potential PET-MAD (276 atoms): 7,691 s on 16 vCPUs (AMD EPYC).", "anneals by molecular dynamics, and relaxations with a learned potential, and not DFT (146 atoms): 81 s on one shared H100.", "relaxations with a learned potential, and not DFT, 2 runs (146 to 153 atoms): 2 to 3 s each on one shared H100.", "rev-vdW-DF2 relaxation of a slab in our DFT code, 8 runs (146 to 153 atoms): 213 to 1,010 s each on 16 vCPUs (AMD EPYC, Intel Xeon).", "rev-vdW-DF2 single point on a slab in our DFT code, with a search for lower electronic states, 4 runs (146 to 153 atoms): 151 to 984 s each on 16 vCPUs (AMD EPYC, Intel Xeon).", "a search for a fragment's poses with the learned potential PET-MAD (127 atoms): 228 s on 16 vCPUs (AMD EPYC).", "a search for a fragment's poses among spectators with the learned potential PET-MAD (153 atoms): 465 s on 16 vCPUs (Intel Xeon).", "r²SCAN+rVV10 single point on a slab in our DFT code, with a search for lower electronic states, 2 runs (146 to 153 atoms): 288 to 489 s each on 16 vCPUs (AMD EPYC, Intel Xeon).", "optB88-vdW single point on a slab in our DFT code, with a search for lower electronic states, 2 runs (146 to 153 atoms): 95 to 265 s each on 16 vCPUs (AMD EPYC, Intel Xeon).", "RPBE single point on a slab in our DFT code, with a search for lower electronic states, 2 runs (146 to 153 atoms): 93 to 133 s each on 16 vCPUs (AMD EPYC, Intel Xeon).", "rev-vdW-DF2 force constants of an adsorbate by finite differences in our DFT code, 2 runs (153 atoms): 414 to 951 s each on 16 vCPUs (AMD EPYC, Intel Xeon)."]}